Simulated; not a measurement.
{"formula": "Ni4Al3Ge", "space_group": "R3", "property": "plasma frequency and Fermi velocity", "method": {"name": "r²SCAN", "program": "The DFT code and BoltzTraP2 26.3.1", "known_error": "In our tests on 28 metals, its plasma frequencies missed the measured ones by 13% in the median and were mostly too high, most of all in the magnets Fe and FeSn, at 1.7 and 2.6 times the measured."}, "notes": ["BoltzTraP2 interpolated the bands from 342 irreducible k-points. The sums over the Fermi surface are at 300 K, without spin–orbit coupling. The plasma frequency is Drude's, unscreened. All electrons are taken to have one mean free path λ, which isn't calculated. Correlations that make electrons heavier are left out."], "values": {"plasma_frequency_eV": 4.09, "rms_fermi_velocity_1e5_m_per_s": 5.69, "resistivity_times_mean_free_path_1e-16_ohm_m2": 17.3, "lowest_plasma_frequency_eV": 4.02, "highest_plasma_frequency_eV": 4.23, "resistivity_times_mean_free_path_along_best_axis_1e-16_ohm_m2": 16.0, "resistivity_times_mean_free_path_along_worst_axis_1e-16_ohm_m2": 18.0}, "structure": {"cell": {"a": 6.516, "c": 7.869}, "sites": [["Ni", "3a", 0, 0, 0], ["Ni", "9b", 0.0299, 0.2629, 0.4772], ["Al", "9b", 0.1086, 0.7078, 0.9073], ["Ge", "3a", 0, 0, 0.7018]], "relaxed_in": "r²SCAN", "starting_structure": "a calculated one, made by putting other elements into a structure from the Materials Project or the Crystallography Open Database and relaxing it with the learned potential PET-OMat"}, "ground_state": {"method": "r²SCAN", "program": "dft", "energy_above_hull_meV_per_atom": 29, "magnetic_order": "none"}, "notes_on_the_results": {"notes": ["The plasma frequency is 4.02 eV in the ab plane and 4.23 along c, with a root mean square of 4.09. On their own k-mesh, these sums have 0.24 states per eV and atom at the Fermi level.", "The resistivity times λ is 18.0 × 10⁻¹⁶ Ω m² in the ab plane and 16.0 along c, with a harmonic mean of 17.3."]}, "run_times": {"this_property": ["r²SCAN single point with band energies (8 atoms, 432 k-points, bands at 120 k-points): 21 s on 4 vCPUs (AMD EPYC).", "r²SCAN single point with band energies, 2 runs (8 atoms, 432 k-points): 11 s (bands at 342 k-points) and 13 s (bands at 320 k-points) on 16 vCPUs (AMD EPYC).", "BoltzTraP2, band interpolation and Boltzmann transport, 2 runs (8 atoms): 3 s (2 bands, 120 irreducible k-points) and 5 s (3 bands, 342 irreducible k-points) on 4 vCPUs.", "Together these used 8.3 vCPU-minutes."]}}